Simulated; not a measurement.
{"formula": "AgCu3Ta4O12", "space_group": "Im-3", "property": "spin–orbit splittings at the band edges", "method": {"name": "r²SCAN with spin–orbit coupling", "program": "dft", "known_error": "In our tests on 11 semiconductors with no atom heavier than tellurium, r²SCAN's split-off energies were typically 5% under the measured ones (in Carrier and Wei, arXiv:cond-mat/0403409), while its gaps are usually too narrow, and its spin splittings have had only one test against measurement (Sakano et al., arXiv:1205.3005)."}, "notes": ["The bands, and so the gap, were made self-consistent with spin–orbit coupling, with no atom moved.", "The crystal has an inversion, which with time reversal keeps every level twofold, so no band's spins are split.", "The remaining notes are on the crystal's structure and ground state.", "r²SCAN binds monovalent Cu in oxides too weakly against divalent Cu and the metal, by about 0.1 eV for each Cu atom in our test against measurement. So it makes Cu₂O unstable against CuO and Cu, though the real one is stable.", "The ground state's two gaps alone don't show whether spin–orbit coupling has inverted the bands.", "r²SCAN puts Cu's and Ag's filled d levels too high, so such a compound's gap is typically 0.8 to 1.5 eV too narrow, and can close."], "structure": {"cell": {"a": 7.625}, "sites": [["Ag", "2a", 0, 0, 0], ["Cu", "6b", 0, 0.5, 0.5], ["Ta", "8c", 0.25, 0.25, 0.25], ["O", "24g", 0, 0.1898, 0.3001]], "relaxed_in": "r²SCAN", "starting_structure": "a calculated one from the Open Quantum Materials Database"}, "values": {"r²SCAN_gap_without_the_coupling_eV": 0.17, "r²SCAN_gap_with_the_coupling_eV": 0.15, "valence_top_at": "H", "conduction_bottom_at": "H", "valence_split_off_energy_eV": 0.034, "valence_spin_splitting_meV": 0, "valence_spin_splitting_coefficient_α_eV_Å": 0, "conduction_spin_splitting_meV": 0, "conduction_spin_splitting_coefficient_α_eV_Å": 0}, "ground_state": {"method": "r²SCAN", "program": "dft", "energy_above_hull_meV_per_atom": 93, "magnetic_order": "none"}, "notes_on_the_results": {"notes": ["Without the coupling, the valence edge at H is a threefold level. With it, the edge there is fourfold, counting spins, and a twofold level lies 34 meV lower, which is the split-off energy.", "Without the coupling, the conduction edge isn't a threefold level that lies clear of the other bands, so it gets no split-off energy."]}, "run_times": {"this_property": ["r²SCAN+SOC single point with band energies (20 atoms, 4×4×4 k-mesh, with a search for the band edges over many further k-points): 11 s on 16 vCPUs (AMD EPYC)."]}}